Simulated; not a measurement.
{"formula": "Cu2MgSiTeSe3", "space_group": "Cm", "property": "point defect", "of": {"defect": "P on Si's site"}, "method": {"name": "r²SCAN supercell at one k-point, searched from several starting structures in PBEsol, corrected for its size, and set against HSE06's band edges", "program": "VASP 6.6.1, with our DFT code for the band edges and the permittivity, and pydefect 0.10.1 for the correction"}, "notes": ["Charges from +1 to −3 were calculated, in a supercell of 48 atoms whose images lie 10.7 Å apart. There, at one mean-value k-point, away from Γ, VASP relaxed 21 defect structures with PBEsol, and then, with r²SCAN, the best at each charge that the defect held. A relaxation stops, often at its first step in the second functional, once it is predicted to gain under 4 meV more in the first or 8 meV in the second, and that gain is counted. One that runs out of steps may have up to 50 meV left. The size correction (after Kumagai and Oba) uses a static permittivity of 9.5 to 10.0 by axis.", "Only the nearest neighbours are listed, so longer bonds may be left out.", "The remaining notes are on the crystal's structure and ground state.", "r²SCAN puts Cu's and Ag's filled d levels too high, so such a compound's gap is typically 0.6 to 1.1 eV too narrow, and can close."], "caution": "Some of these results are doubtful; see the notes after them.", "values": {"host_band_gap_eV": 1.78, "stable_charges": [1, 0, -1], "transition_levels": [{"charges": "+1/0", "above_valence_band_eV": 0.92, "below_conduction_band_eV": 0.86}, {"charges": "0/-1", "above_valence_band_eV": 1.27, "below_conduction_band_eV": 0.51}], "formation_energy_with_fermi_level_at_valence_band_top_eV": {"+1": 1.03, "0": 1.95, "-1": 3.22, "-2": 5.35}, "formation_energy_with_fermi_level_in_mid_gap_eV": 1.92, "growth_for_these_energies": {"favours_the_defect": "most", "chemical_potentials_from_elements_at_0_K_eV": {"P": -0.33, "Si": -0.33}, "in_equilibrium_with": ["the phases into which the crystal would decompose, in its place", "solid Cu₄Si from our own calculations", "solid Cu₃SiSe₄ from OQMD", "solid SiSe₂ (structure by analogy)", "solid Cu₂P from Alexandria"]}, "unpaired_electrons": {"+1": 0, "0": 1, "-1": 0}, "capture_of_a_carrier": {"charge_before": 0, "captures": "hole", "zero_phonon_line_eV": 0.92, "relaxation_energy_eV": 0.17, "mean_phonon_energy_meV": 21, "huang_rhys_factor": 8.3, "classical_barrier_to_nonradiative_capture_eV": 0.8, "emission_peak_if_radiative_eV": 0.74, "emission_width_at_300_K_eV": 0.23}}, "structure": {"cell": {"a": 8.221, "b": 8.182, "c": 6.846, "beta": 125.95}, "sites": [["Cu", "4b", 0, 0.2374, 0], ["Mg", "2a", 0.4959, 0, 0.4671], ["Si", "2a", 0.9797, 0, 0.4823], ["Te", "2a", 0.3571, 0, 0.7535], ["Se", "2a", 0.885, 0, 0.7397], ["Se", "4b", 0.3611, 0.2746, 0.2292]], "relaxed_in": "r²SCAN", "starting_structure": "a calculated one from the Open Quantum Materials Database"}, "ground_state": {"method": "r²SCAN", "program": "our DFT code", "energy_above_hull_meV_per_atom": 49, "magnetic_order": "none"}, "notes_on_the_results": {"notes": ["Aligned by the mean electrostatic potential, HSE06's valence-band top lies 0.58 eV below r²SCAN's, and its conduction-band bottom 0.08 eV above r²SCAN's, whose gap is 1.12 eV with the supercell's settings. These values leave out spin–orbit coupling, which narrows the ground state's gap by 0.04 eV. Unless it is said below, a deep level stays put while those edges move, so its depth changes by that edge's shift.", "At a charge of +1, it has 3 Se at 2.31 to 2.34 Å and 1 Te at 2.50 Å, where Si had 3 Se at 2.31 Å and 1 Te at 2.51 Å. At a charge of 0, with one unpaired electron and 67% of the atoms' spin on three Se, one P and one Te, it has 3 Se at 2.37 to 2.44 Å and 1 Te at 2.56 Å, where Si had 3 Se at 2.31 Å and 1 Te at 2.51 Å. At a charge of −1, it has 2 Se at 2.33 to 2.36 Å and 1 Te at 2.54 Å, where Si had 3 Se at 2.31 Å and 1 Te at 2.51 Å (of which 1 Se is now 3.83 Å away), and lies 1.6 Å off the site.", "These energies put the crystal 49 meV per atom above its competing phases of other formulas, so it is taken as level with them, which narrows the chemical potentials' range or fixes them.", "At a charge of 0 the defect can capture a hole from the valence-band top, which frees 0.92 eV. The atoms then move, by 2.2 amu^½ Å in mass-weighted distance, and give 0.17 eV to phonons, so the emission peaks at 0.74 eV. By the forces that set off that motion, the phonons' mean energy is 21 meV, and so the Huang–Rhys factor is 8.3. That makes the band 0.14 eV wide at half its height in the cold, and 0.23 eV at 300 K. The two states' parabolas cross 0.80 eV up, which is the classical barrier to capture without light. Any error in HSE06's gap passes into these energies. Stiff modes rule the phonons' mean energy, so the Huang–Rhys factor is a lower bound. In our tests in GaN, this method's emission peaks were 0.15 to 0.9 eV too low.", "With the Fermi level at the valence-band top, the formation energy is 7.86 eV at a charge of −3. By these runs that charge is never stable, and in a larger cell the defect may not keep it."], "on_the_method": {"known_error": "Twenty donors' levels were 0.15 eV from measured ones on average, but the seven deeper than 0.1 eV were 0.4 off and the worst 1.4; formation energies were 0.5 eV off for Schottky and Frenkel pairs, nearly all in halides, and a like calculation of neutral oxygen vacancies was 0.8 eV off."}}, "run_times": {"this_property": ["Our DFT code, r²SCAN single point (8 atoms, 60 k-points): 10 s on 4 vCPUs (AMD EPYC).", "Our DFT code, HSE06 single point with band energies (8 atoms, 75 k-points, bands at 4 k-points): 1.7 min on 16 vCPUs (AMD EPYC).", "Our DFT code, r²SCAN single point with band energies (8 atoms, 5×5×5 k-mesh, bands at 4 k-points): 16 s on 4 vCPUs (AMD EPYC).", "Our DFT code, r²SCAN DFPT Γ-point phonons, permittivity and Born charges with their ground state (8 atoms, 128 k-points, 432-point k-mesh for the density and further k-points of its own for the field's response): 2.3 min on 16 vCPUs (AMD EPYC).", "pydefect, finite-size charge corrections, 24 runs: 2 to 5 s each on 4 vCPUs, summing to 78 s.", "Its runs, timed or not, include those on the perfect crystal, and any on an element, but not those behind its hull of competing phases."]}}